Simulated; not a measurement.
{"formula": "Rb3Mn2Br5Cl2", "space_group": "I4/mmm", "property": "magnetic ground state among collinear orders", "method": {"name": "r²SCAN+U+rVV10 (U = 1.7 eV on Mn)", "program": "dft", "known_error": "On oxides and halides with a U in our tests, it told rightly whether a magnet has a net moment or is an antiferromagnet in 158 of 184, missed measured ordered moments by 0.3 μB on average, and gave an order to 10 of 11 that really have none. Its competing phases and elements may have used any of our builds. Put on one zero, their energies agreed within 0.13 meV per atom in nine of ten, but about one magnetic run in fifty ended in another state."}, "notes": ["The moments are spins alone, and a site's is that within a sphere whose radius is about 0.4 of its atom's shortest bond.", "In our tests on five chlorides and bromides, the gap in r²SCAN with a U was up to 1.5 eV too narrow."], "caution": "Some of these results are doubtful; see the notes after them.", "structure": {"cell": {"a": 5.329, "c": 26.548}, "sites": [["Rb", "2a", 0, 0, 0], ["Rb", "4e", 0, 0, 0.1835], ["Mn", "4e", 0, 0, 0.3968], ["Br", "2b", 0, 0, 0.5], ["Br", "8g", 0, 0.5, 0.0976], ["Cl", "4e", 0, 0, 0.3041]], "relaxed_in": "r²SCAN+U+rVV10 (U = 1.7 eV on Mn)", "starting_structure": "a calculated one from the Alexandria database"}, "values": {"magnetic_order": "antiferromagnetic", "kind_of_order_is_decided_in_this_method": true, "net_moment_μB_per_formula_unit": 0.0, "site_moments_μB": {"Mn": [4.41, -4.41]}, "list_of_orders": [{"order": "the ground state's order (spins opposed in all of the Mn–Mn pairs at 5.33 Å, all at 5.48 Å and half at 8.66 Å)", "energy_meV_per_magnetic_atom": -32}, {"order": "spins opposed in all of the Mn–Mn pairs at 5.33 Å, none at 5.48 Å and half at 8.66 Å", "energy_meV_per_magnetic_atom": -30}, {"order": "spins opposed in half of the Mn–Mn pairs at 5.33 Å, all at 5.48 Å and half at 8.66 Å", "energy_meV_per_magnetic_atom": -21}, {"order": "spins opposed in half of the Mn–Mn pairs at 5.33 Å, none at 5.48 Å and half at 8.66 Å", "energy_meV_per_magnetic_atom": -17.1}, {"order": "parallel spins", "energy_meV_per_magnetic_atom": 0}]}, "ground_state": {"method": "r²SCAN+U+rVV10", "program": "dft", "energy_above_hull_meV_per_atom": 36}, "notes_on_the_results": {"notes": ["By their coarse meshes of k-points, the list's energies can be several meV off.", "Spins are opposed in all of the Mn–Mn pairs at 5.33 Å and in all at 5.48 Å. The pairs that Br bridges at over 140° are Mn–Br–Mn at 5.33 Å (174°) and 5.48 Å (180°), all opposed.", "This is the lowest state found from eight collinear starts. The list's distances and energies, per Mn, are from rougher runs with fewer k-points, on the structure relaxed from parallel spins. With the full k-points, and relaxed only where that promised a gain, this state lies 32 meV per Mn below parallel spins. Relaxing this order promised next to no gain, so its structure is the one to which the parallel start relaxed. In rougher runs, whose k-points may differ, another magnetic order lies only 1.6 meV per Mn above the one that is given, and has a gap in r²SCAN+U+rVV10 that is about 0.3 eV narrower. The list leaves out further states, from −7.2 up."]}}